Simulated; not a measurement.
{"formula": "Cu4SnP10", "space_group": "R3m", "property": "point defect", "of": {"defect": "Si on P's site", "site": ["P", "9b", 0.1713, 0.8287, 0.3326]}, "method": {"name": "r²SCAN supercell at one k-point, searched from several starting structures in PBEsol, corrected for its size, and set against HSE06's band edges", "program": "VASP 6.6.1, with our DFT code for the band edges and the permittivity, and pydefect 0.10.1 for the correction", "known_error": "Twenty-four acceptors' levels were 0.26 eV from measured ones on average, and mostly too deep; formation energies were 0.5 eV off for Schottky and Frenkel pairs, nearly all in halides, and a like calculation of neutral oxygen vacancies was 0.8 eV off."}, "notes": ["Only the nearest neighbours are listed, so longer bonds may be left out."], "caution": "Some of these results are doubtful; see the notes after them.", "values": {"host_band_gap_eV": 1.04, "stable_charges": [0, -1], "transition_levels": [{"charges": "0/-1", "above_valence_band_eV": 0.02, "below_conduction_band_eV": 1.02, "kind": "shallow acceptor"}], "formation_energy_with_fermi_level_at_valence_band_top_eV": {"0": 1.65, "-1": 1.67}, "formation_energy_with_fermi_level_in_mid_gap_eV": 1.15, "growth_for_these_energies": {"favours_the_defect": "most", "chemical_potentials_from_elements_at_0_K_eV": {"Si": -0.43, "P": -0.24}, "in_equilibrium_with": ["elemental Sn", "solid Cu₂P from Alexandria", "solid CuSi₂P₃ from Alexandria"]}}, "structure": {"cell": {"a": 7.276, "c": 17.762}, "sites": [["Cu", "3a", 0, 0, 0], ["Cu", "9b", 0.1632, 0.8368, 0.2067], ["Sn", "3a", 0, 0, 0.4279], ["P", "3a", 0, 0, 0.873], ["P", "9b", 0.1631, 0.8369, 0.832], ["P", "9b", 0.1647, 0.8353, 0.7092], ["P", "9b", 0.1713, 0.8287, 0.3326]], "relaxed_in": "r²SCAN", "starting_structure": "a calculated one from the Materials Project"}, "ground_state": {"method": "r²SCAN", "program": "our DFT code", "energy_above_hull_meV_per_atom": 0, "magnetic_order": "none"}, "notes_on_the_results": {"notes": ["Charges from +1 to −1 were calculated, in a supercell of 60 atoms whose images lie 10.3 Å apart. There, at one mean-value k-point, away from Γ, VASP relaxed twelve defect structures with PBEsol, and then, with r²SCAN, the best at each charge that the defect held. A relaxation stops, often at its first step in the second functional, once it is predicted to gain under 4 meV more in the first or 8 meV in the second, and that gain is counted. One that runs out of steps may have up to 50 meV left. The size correction (after Kumagai and Oba) uses a static permittivity of 15.1 to 16.4 by axis. Of three sites it is on the one that is lowest at a charge of −1, by 0.16 and 0.50 eV in PBEsol. Its other charges were started only there, and on another site its levels may differ. Of the four sites that P has, only three were calculated.", "Aligned by the mean electrostatic potential, HSE06's valence-band top lies 0.39 eV below r²SCAN's, and its conduction-band bottom 0.05 eV above r²SCAN's, whose gap is 0.60 eV with the supercell's settings. These values leave out spin–orbit coupling, which hardly changes the ground state's gap. Unless it is said below, a deep level stays put while those edges move, so its depth changes by that edge's shift.", "The level (0/−1) is shallow: no deeper state of its hole was found by a search that began in PBEsol, and a hydrogen-like model with a calculated band mass of 0.43 free-electron masses binds it by roughly 0.023 eV.", "At a charge of −1, it has 2 P at 2.24 Å and 1 Cu at 2.26 Å, where P had 2 P at 2.20 Å and 1 Cu at 2.24 Å.", "These numbers aren't settled, and are only for information. With the Fermi level at the valence-band top, the formation energy came out at 2.52 eV at a charge of +1.", "The remaining notes are on the crystal's structure and ground state.", "At its size, the gap in r²SCAN is typically 20 to 40% too narrow, by our tests, and can be under half the real one."]}, "run_times": {"this_property": ["Our DFT code, r²SCAN single point (15 atoms, 50 k-points): 9 s on 4 vCPUs (Intel Xeon Platinum 8488C).", "Our DFT code, HSE06 single point with band energies (15 atoms, 4×4×4 k-mesh, bands at 2 k-points): 75 s on 16 vCPUs (AMD EPYC).", "Our DFT code, r²SCAN single point with band energies (15 atoms, 4×4×4 k-mesh, bands at 4 k-points): 8 s on 4 vCPUs (AMD EPYC).", "Our DFT code, r²SCAN DFPT Γ-point phonons, permittivity and Born charges with their ground state (15 atoms, 108 k-points, 6×6×6 k-mesh for the density and further k-points of its own for the field's response): 2.6 min on 16 vCPUs (AMD EPYC).", "pydefect, finite-size charge corrections, 11 runs: 2 to 3 s each on 4 vCPUs (AMD EPYC), summing to 28 s.", "Its runs, timed or not, include those on the perfect crystal, and any on an element, but not those behind its hull of competing phases."]}}